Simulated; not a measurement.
{"material": "amorphous Si₄₃B₃₁Al₂₀Y₆ oxynitride with 45% N", "family": "silicate glasses and oxynitrides", "design": {"base": "Si", "second": "Al", "second_percent": 20, "third": "Y", "third_percent": 6, "fourth": "B", "fourth_percent": 31, "nitrogen": 45}, "nominal_atomic_percent": {"Al": 8.33, "B": 12.92, "N": 26.25, "O": 32.08, "Si": 17.92, "Y": 2.5}, "method": "The learned potential PET-MAD-S 1.6 cooled 6 melts of about 102 atoms (starting temperature 3700 to 4300 K) at 100 to 120 K/ps, with its pressure corrected to DFT's, to 45% of their starting temperature, and then to 300 K in a few ps. r²SCAN+rVV10 then relaxed each glass's atoms and volume at 0 K. Springs kept the hot anions from pairing. So fast a quench leaves more disorder than a real glass has, and the composition may really crystallise or unmix. VASP then calculated the cells in r²SCAN+rVV10 at one k-point, without spin. A cell counts as relaxed if no force is over 0.15 eV/Å. A learned potential proposes how the ions follow a strain or a field, and directions in which it slides are pinned. That can leave one cell's modulus a fifth too high. The moduli are Voigt's averages, an upper bound. Neighbours are counted within 1.32 times the cation's usual distance to its three nearest anions, and their means are over the cations. The mean bond length averages each kind of bond's median. The formation energy is from the elements' crystals and molecules, whose runs had their own cutoff and k-meshes, with no correction. The electrons' responses are plain r²SCAN's. The spectrum is of independent electrons on a finer mesh, with the empty bands raised by HSE06's shift. Tauc's line is fitted where α is 30,000 to 200,000 per cm, and no gap is given where it ends well below the cells' lowest transitions. The index is at 633 nm, from ε∞ in a finite field, with that spectrum's dispersion.", "check_against_measurements": {"summary": "Against measurements on dense films and bulk glasses of oxides and oxynitrides, this method's mean error, and its root-mean-square error in a change, were: density 1% low and 5% (45 cases); Young's modulus 18% low and 21% (29 cases); index 1% high and 3% (34 cases); dielectric constant κ 3% low and 37% (76 cases); Tauc gap 13% low and 23% (31 cases, and 1 with no value). Over amorphous materials of all sorts, they were 1% high and 2% for 50 bond lengths, and 1% high and 13% for 53 coordination numbers. No formation energy or thermal conductivity was compared.", "properties": {"density": {"bar": "met", "least_change_taken_as_resolved": "12%"}, "Young's modulus": {"bar": "missed, with an error in a change of 21% (23% among films), against a bar of 11% and 64% for predicting no change", "least_change_taken_as_resolved": "26%"}, "refractive index": {"bar": "missed, with an error in a change of 4.1% among films, against a bar of 3.5% and 19% for predicting no change", "least_change_taken_as_resolved": "7%"}, "dielectric constant κ": {"bar": "missed, with an error in a change of 37% (45% among films), against a bar of 15% and 90% for predicting no change", "least_change_taken_as_resolved": "45%"}, "Tauc gap": {"bar": "missed, with an error in a change of 23%, against a bar of 9% and 39% for predicting no change", "least_change_taken_as_resolved": "26%"}, "mean bond length": {"bar": "missed, with an error in a change of 2.7% among films, against a bar of 2% and 22% for predicting no change", "least_change_taken_as_resolved": "4%"}, "mean coordination number": {"bar": "missed, with an error in a change of 13% (15% among films), against a bar of 10% and 69% for predicting no change", "least_change_taken_as_resolved": "17%"}}}, "caution": "Some of these results are doubtful; see the notes after them.", "density_g_per_cm3": {"mean": 2.772, "standard_error": 0.038, "cells": 6}, "youngs_modulus_gpa": {"mean": 127.989, "standard_error": 8.32, "cells": 6}, "refractive_index": {"mean": 1.769, "standard_error": 0.014, "cells": 4}, "static_dielectric_constant": {"mean": 7.023, "standard_error": 0.194, "cells": 4}, "tauc_gap_ev": {"mean": 5.047, "standard_error": 0.119, "cells": 4}, "mean_coordination": {"mean": 3.859, "standard_error": 0.032, "cells": 6}, "mean_bond_length_angstrom": {"mean": 1.732, "standard_error": 0.009, "cells": 6}, "formation_energy_ev_per_atom": {"mean": -2.046, "standard_error": 0.013, "cells": 6}, "reuss_lower_bound_on_youngs_modulus_gpa": 119.106, "neighbours": {"Al": {"N": {"number": 1.98, "median_distance_angstrom": 1.869}, "O": {"number": 2.255, "median_distance_angstrom": 1.809}}, "B": {"N": {"number": 1.835, "median_distance_angstrom": 1.445}, "O": {"number": 1.063, "median_distance_angstrom": 1.38}}, "N": {"Al": {"number": 0.627, "median_distance_angstrom": 1.869}, "B": {"number": 0.901, "median_distance_angstrom": 1.445}, "Si": {"number": 1.366, "median_distance_angstrom": 1.716}, "Y": {"number": 0.28, "median_distance_angstrom": 2.507}}, "O": {"Al": {"number": 0.587, "median_distance_angstrom": 1.809}, "B": {"number": 0.429, "median_distance_angstrom": 1.38}, "Si": {"number": 1.122, "median_distance_angstrom": 1.641}, "Y": {"number": 0.276, "median_distance_angstrom": 2.414}}, "Si": {"N": {"number": 2.0, "median_distance_angstrom": 1.716}, "O": {"number": 2.0, "median_distance_angstrom": 1.641}}, "Y": {"N": {"number": 3.0, "median_distance_angstrom": 2.507}, "O": {"number": 3.6, "median_distance_angstrom": 2.414}}}, "spectrum": {"note": "Near and below the gap it includes the defect states that so fast a quench leaves.", "photon_energy_ev": [4.0, 4.5, 5.0, 5.5, 6.0, 6.5, 7.0, 7.5, 8.0], "epsilon_2": [0.007, 0.009, 0.04, 0.143, 0.337, 0.661, 1.07, 1.607, 2.051]}, "notes_on_the_results": {"known_limit": "Over the 6 cells of amorphous Si₄₃B₃₁Al₂₀Y₆ oxynitride with 45% N, 11 of the 79 B atoms have only two neighbours. The learned potential's fast quench often leaves such atoms, so boron's coordination here, and the properties that depend on it, needn't be a real glass's.", "remarks": ["HSE06's highest filled and lowest empty levels at Γ, which may be a defect's, lie 3.97, 4.55, 4.60, 4.57 eV apart in the cells. It puts the six levels on each side of the gap 0.97 eV further apart, on average, than r²SCAN does.", "Tauc's line is fitted to the cells' mean r²SCAN spectrum of independent electrons, raised by that much, where α is 30,000 to 200,000 cm⁻¹. α first reaches 10,000 cm⁻¹ at 5.20 eV and 100,000 cm⁻¹ at 6.50 eV.", "The cells' own indices are 1.798, 1.763, 1.733, 1.783, and those cells' mean density is 2.768 g/cm³."]}, "run_times": ["melt and quench on the learned potential PET-MAD-S 1.6 (with VASP's single points, to correct its pressure), 6 runs (101 to 103 atoms): 7,199 to 8,306 s each on 4 vCPUs (AMD EPYC).", "r²SCAN+rVV10 relaxation in VASP, 6 runs (101 to 103 atoms): 221 to 922 s each on 16 vCPUs (AMD EPYC, Intel Xeon).", "r²SCAN response to a field in VASP, 4 runs (101 to 103 atoms): 880 to 1,828 s each on 16 vCPUs (AMD EPYC).", "r²SCAN+rVV10 force constants in VASP, 4 runs (101 to 103 atoms): 406 to 502 s each on 16 vCPUs (AMD EPYC, Intel Xeon).", "r²SCAN+rVV10 elastic constants in VASP, 6 runs (101 to 103 atoms): 460 to 838 s each on 16 vCPUs (AMD EPYC, Intel Xeon).", "HSE06 levels in VASP, 4 runs (101 to 103 atoms): 104 to 136 s each on 16 vCPUs (AMD EPYC, Intel Xeon).", "r²SCAN optical spectrum in VASP, 4 runs (101 to 103 atoms): 310 to 420 s each on 16 vCPUs (AMD EPYC, Intel Xeon)."]}